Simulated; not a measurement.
{"formula": "La2SiO4Se", "space_group": "Pbcm", "property": "point defect", "of": {"defect": "P on Si's site"}, "method": {"name": "HSE06 supercell at one k-point, with the atoms held where r²SCAN left them after a search in PBEsol, and corrected for its size", "program": "VASP 6.6.1, with our DFT code for the band gap and the permittivities, and pydefect 0.10.1 for the correction"}, "notes": ["Charges from +1 to −1 were calculated, in a supercell of 64 atoms whose images lie 9.7 Å apart. There, at one mean-value k-point, away from Γ, VASP relaxed ten defect structures with PBEsol, and then, with r²SCAN, the best at each charge that the defect held. A relaxation stops, often at its first step in the second functional, once it is predicted to gain under 4 meV more in the first or 8 meV in the second, and that gain is counted. One that runs out of steps may have up to 50 meV left. The size correction (after Kumagai and Oba) uses a static permittivity of 16 to 32 by axis.", "Only the nearest neighbours are listed, so longer bonds may be left out.", "The remaining notes are on the crystal's structure and ground state.", "The gap in r²SCAN is typically 20 to 30% too narrow, by our tests."], "caution": "Some of these results are doubtful; see the notes after them.", "values": {"host_band_gap_eV": 3.75, "stable_charges": [1, -1], "transition_levels": [{"charges": "+1/-1", "above_valence_band_eV": 2.54, "below_conduction_band_eV": 1.21}]}, "structure": {"cell": {"a": 6.303, "b": 7.346, "c": 11.221}, "sites": [["La", "4c", 0.1067, 0.25, 0], ["La", "4d", 0.3754, 0.5381, 0.25], ["Si", "4c", 0.6114, 0.25, 0], ["O", "8e", 0.2341, 0.5789, 0.0325], ["O", "8e", 0.4529, 0.2313, 0.6154], ["Se", "4d", 0.0803, 0.8989, 0.25]], "relaxed_in": "r²SCAN", "starting_structure": "a calculated one from the Materials Project"}, "ground_state": {"method": "r²SCAN", "program": "our DFT code", "energy_above_hull_meV_per_atom": 0, "magnetic_order": "none"}, "notes_on_the_results": {"notes": ["VASP then ran HSE06 on four of the defect's structures and on the perfect cell, with the atoms held. Those are the states that were stable in r²SCAN or might become so, and the hybrid hasn't tested any other charge. The valence-band top is the perfect cell's highest level, moved by r²SCAN's step from its k-point to the true top, and the gap of 3.8 eV is HSE06's by our DFT code.", "As the Fermi level rises through the gap, the defect's charge goes from +1 to −1. (+1/−1) lies 2.54 eV above the valence-band top and 1.21 eV below the conduction-band bottom. It takes more than one electron at once (negative U), and there the charge 0 lies 0.92 eV higher.", "Counting from the valence-band top, the study from r²SCAN's energies, in the same gap, has (+1/−1) at 2.41 eV.", "At a charge of +1, it has 4 O at 1.54 Å, where Si had 4 O at 1.64 Å. At a charge of −1, it has 3 O at 1.62 Å, where Si had 4 O at 1.64 Å (of which 1 O is now 2.85 Å away), and one O atom has moved 1.2 Å away from the defect's site.", "Much of the conduction-band bottom lies on La, whose 4f levels r²SCAN misplaces, so the defect's levels are less sure than usual.", "HSE06 often makes so wide a gap too narrow, by a few tenths of an eV or, in the widest, by over 2 eV, so levels may lie further from one edge or both than is given, and one just inside the true gap may be missed."], "on_the_method": {"known_error": "Twenty donors' levels were 0.13 eV from measured ones on average, but the eight deeper than 0.1 eV were 0.3 off and the worst 1.2."}}, "run_times": {"this_property": ["Our DFT code, r²SCAN single point (32 atoms, 16 k-points): 63 s on 4 vCPUs (AMD EPYC 7R43).", "Our DFT code, HSE06 single point (32 atoms, 16 k-points): 3.7 min on 16 vCPUs (Intel Xeon).", "Our DFT code, r²SCAN single point with band energies (32 atoms, 54 k-points, bands at 4 k-points): 17 s on 16 vCPUs (Intel Xeon).", "Our DFT code, r²SCAN DFPT Γ-point phonons, permittivity and Born charges with their ground state (32 atoms, 36 k-points, further k-points of its own for the field's response): 3.6 min on 16 vCPUs (AMD EPYC).", "pydefect, finite-size charge corrections, 21 runs: 2 to 4 s each on 4 vCPUs (AMD EPYC), summing to 57 s.", "Its runs, timed or not, include those on the perfect crystal, and the semilocal search for the defect's structures."]}}